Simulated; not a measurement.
{"formula": "RuPdGa2", "space_group": "Fm-3m", "property": "Mössbauer parameters", "of": {"nucleus": "99Ru"}, "method": {"name": "r²SCAN", "program": "dft", "known_error": "In our tests its isomer shifts missed 11 measured ones by 0.06 mm/s on average, of a range of 1.9."}, "notes": ["The parameters are for atoms at rest. Velocities are for the γ ray of 89.4 keV.", "The isomer shift is against Ru metal, from the density at the nucleus by a straight line that is fitted to the measured shifts of 11 sites. Four of those are complex ions, which we calculated in salts of our own choice."], "caution": "The crystal's structure or ground state is in some doubt; see the notes after the results.", "structure": {"cell": {"a": 6.055}, "sites": [["Ru", "4a", 0, 0, 0], ["Pd", "4b", 0.5, 0.5, 0.5], ["Ga", "8c", 0.25, 0.25, 0.25]], "relaxed_in": "r²SCAN", "starting_structure": "a calculated one from the Alexandria database"}, "values": {"sites": {"Ru": {"isomer_shift_mm_per_s": -0.68, "quadrupole_coupling_mm_per_s": 0}}}, "ground_state": {"method": "r²SCAN", "program": "dft", "energy_above_hull_meV_per_atom": 82, "magnetic_order": "none"}, "notes_on_the_results": {"notes": ["By Löwdin's projections, Ru's d orbitals hold 7.65 electrons. These counts move charge from anions to cations, so they compare only between sites with like neighbours, and to about 0.03 electron.", "The remaining notes are on the crystal's structure and ground state.", "Another structure of this formula, one from Alexandria in space group P4/mmm, lies 62 meV per atom below the crystal."]}, "run_times": {"this_property": ["r²SCAN single point with electric field gradients, 2 runs (4 atoms): 15 s (19×19×19 k-mesh) and 31 s (26×26×26 k-mesh) on 4 vCPUs (Intel Xeon).", "r²SCAN single point (4 atoms, 16×16×16 k-mesh): 16 s on 4 vCPUs (Intel Xeon).", "Together these used 4.1 vCPU-minutes."]}}